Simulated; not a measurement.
{"title": "Selective deposition: Ru(tmm)(CO)₃ [tricarbonyl(trimethylenemethane)ruthenium] on a layer of the inhibitor SiMe₃(NMe₂) [(dimethylamino)trimethylsilane] on bare Ru(10-10)", "layer": {"each_molecule_binds_by": "SiMe₃(NMe₂) → SiC₅H₁₄N* + ½ H₂", "molecules_in_the_full_cell": 2, "molecules_per_nm2": 2.2, "note": "The layer is taken as given here, whether or not it would form and last at a process's temperature."}, "notation": "A star marks what is bound to the surface, and an inhibitor's group is written as its formula in square brackets.", "series": [{"series": "Selective deposition: Ru(tmm)(CO)₃ [tricarbonyl(trimethylenemethane)ruthenium] on a layer of SiMe₃(NMe₂) [(dimethylamino)trimethylsilane] on each surface", "what_changes": "the surface"}, {"series": "Selective deposition: each precursor on a layer of SiMe₃(NMe₂) [(dimethylamino)trimethylsilane] on bare Ru(10-10)", "what_changes": "the precursor"}, {"series": "Selective deposition: Ru(tmm)(CO)₃ [tricarbonyl(trimethylenemethane)ruthenium] on a layer of each inhibitor on bare Ru(10-10)", "what_changes": "the inhibitor"}], "method": {"slab": "The slab was cut from the bulk crystal, with 8 atomic layers. The lowest 4 are held at the bulk's places. Learned potentials proposed the layer's packing. For this record DFT relaxed all but the 32 held atoms of the slab's 106 (Ru₆₄Si₂C₁₀H₂₈N₂), in a periodic cell of 10.79 by 10.07 Å at 122° (0.92 nm²) that is 30 Å high. Those atoms and that height are the full layer's.", "dft": "Plane-wave PAW DFT, with a cutoff of 540 eV (around which the plane waves fade out), a 3×3 mesh of k-points centred on Γ, Gaussian smearing of 0.2 eV and a dipole correction. Each gas is one molecule in a box, at the same cutoff. Structures were converged on r²SCAN+rVV10's own forces, to 0.05 eV/Å, or at worst 0.1, unless a doubt says otherwise, by our optimiser, in which a learned potential only chooses the next point. Each energy is then a single point with a search for lower electronic states, magnetic ones included. That search keeps the slab's magnetic order. The values in optB88-vdW and rev-vdW-DF2 are such single points on r²SCAN+rVV10's structures, and not those methods' own minima or saddles. The values on a finer k-mesh are single points on the same structures.", "search": "The structures were proposed by the potential PET-MAD (PET-MAD-S 1.6, learned from r²SCAN without spin), with D3(BJ) added. For binding, the whole precursor was dropped on the layer from up to 32 starts, and the lowest were briefly annealed with the layer. A reaction's own start counts as bound too, unless the potential's way in to it has a hump that would hinder it. A lower start behind such a hump is noted, or listed as a reaction if it binds by over 1.8 eV. Each search's energies count from the lowest, in DFT, of a few forms of the layer alone, among them any lower one that it had itself made. These reactions were searched, unless a note says otherwise: the sort that is fastest on the clean face and up to two others, at the roomiest places that the layer leaves, and the likeliest of a few sorts of attack on the inhibitor. For each, the precursor was lowered into the layer from up to 32 starts, held with its bonds half made, and annealed. The lowest structures were climbed to saddles, or scanned along those bonds. Where the top was low, the precursor was also drawn back out by stages, to look for a higher point on its way in. DFT then converged the best path's top and its products, but didn't follow the path between them. A saddle has a negative curvature in DFT along the reacting bonds, and may have soft unstable motions besides. Where none was reached, the top is a structure that springs held, without the springs' energy, which can lie above or below the true saddle. Where the way in has a top too, the values are for the one whose free energy at 500 K is estimated to be higher, and each rate takes whichever is higher by its own method and temperature. A second learned potential also annealed some of the best structures, and its structure is used where DFT found that clearly lower. A lower pose or path, or another reaction altogether, may exist.", "warnings": "The optimiser's points go through the program's interface for dynamics, which can warn of a trajectory's energy whenever the search jumps to an unrelated structure. A real change of electronic state at a given structure shows against its single point, and is then listed as a doubt.", "states": "All of these are r²SCAN+rVV10's, unless a key names another method. An atom's number is its place in the cell, and a bonded neighbour is any atom within about 1.3 times the sum of the covalent radii, which at a saddle can be a mere contact. Energies count from the surface before the step, with any arriving gas far away. Atoms' moments are Hirshfeld's. The dipole is the whole cell's, and is positive where its positive end is on top. The room above a site is the mean distance to the inhibitors' nearest heavy atom from points 1.5, 3 and 4.5 Å above it, each counted up to 6 Å. Positions are those of the precursor and the atoms that hold it, with the vacuum along +z.", "rates": "Rates are by transition-state theory, from each named method's energies on r²SCAN+rVV10's structures, with a value for each temperature. The spread is the range of the methods' logarithms. rev-vdW-DF2 and optB88-vdW are close kin, so their agreement shows little. Gases are ideal, with their translation, rigid rotation, symmetry number and spin. Estimated vibrations come from a rule of ours, which turns a gas's rigid motions into soft vibrations and is fitted to calculated ones, so their prefactors are only typical ones. On 919 calculated states, most of them outside that fit, it misses the free energy's thermal part by 12% on average (about 13-fold in a rate at 280 °C), and by far more with bulky ligands, so it's shifted to match a like calculated state where there is one. For a bulky precursor that is bonded or reacting on an insulator's layer, that shift instead comes from fits of ours to how tightly its structure is held, made on about 4,000 calculated states. With each face left out in turn, they miss those states' thermal part by 5% on average (about threefold in a rate at 250 °C). They're less sure in the most crowded states, and at a top that is no saddle. On a conductor's layer the same fits are used, and are less sure, since they were made on insulators. They're corrected there by half of their mean miss on the clean face, for that precursor or else for others. Every site is taken to cover 0.2 nm², to match the calculated one, to ignore its neighbours and to trap each molecule that strikes it while it's empty. Desorption follows from that by detailed balance. “At once” marks a constant over kT/h, about 10¹³ s⁻¹, where this theory fails and no spread is given. A reaction's rate is how fast an unreacted site is converted for good, if that were its only reaction. A product can fall back until its by-product leaves, or until a further step uses it up, which is assumed to take a second. Only the time that a site spends unreacted is counted, so a rate can exceed that step's. A reaction with no barrier, whose product lies below the bound molecule, is taken straight from the gas, with no wait as that molecule, so its rate is an upper limit. An H atom that splits off an arriving molecule on a metal is assumed not to return. The rate includes the wait for a molecule, so it can't exceed the collisions, and methods that all reach that limit may still differ on the barrier. Tunnelling, other conformers and a weakly bound molecule's free gliding are left out, so the spread isn't the whole error. These are single steps on an ideal face, and not rates of growth."}, "known_errors": ["This method's transition states missed our check against measurements: r²SCAN+rVV10 put 18 of 19, mostly of small molecules on silicon and metals, lower against the gas than experiments do, and was off by 0.38 eV on average (76% of their mean size, or 3.7 decades in a rate at 250 °C), and rev-vdW-DF2 by 0.30 eV (59%). A second check judged r²SCAN+rVV10's mean errors by pass marks that we fixed beforehand. Its measurements are mostly of small molecules, and its desorptions mostly of weakly bound ones, near 200 K. The 55 free-energy barriers to desorption from metals were 22% off, mostly too high, which passes, but is no better than guessing one value for all (rev-vdW-DF2 was 30% off, mostly too low, and misses). Without Au and Ag r²SCAN+rVV10's error is 32%, which would miss. The 31 on bare oxides and graphite were 18% off, which passes (rev-vdW-DF2 was 29% off, and misses). The 20 prefactors of desorption were 1.5 decades off, mostly too high, which only just passes, but is no better than guessing one value for all. The 16 free-energy barriers to a first reaction on metals were 26% off, mostly too low, which misses (rev-vdW-DF2 was 26% off, mostly too low, and misses). The 14 free-energy barriers to a layer's decomposition on metals were 51% off, mostly too high, which misses, and is no better than guessing one value for all (rev-vdW-DF2 was 50% off, and misses). The worst was four times too high, in a perfect layer that left its fragments no free site, and 3 more layers gave no value. The 10 chances that a precursor reacts at a collision were 4.2 decades off, too high in 8, which misses, and is no better than guessing one value for all (rev-vdW-DF2 was 4.0 decades off, too high in 8, and misses). About half of those references are our estimates from the dose that saturates a face, whereas the calculation is for its best site. The 12 chances that H₂ or CH₄ reacts at a collision with a metal were 1.6 decades off, too high in 12, which passes (rev-vdW-DF2 was 1.0 decades off, too high in 10, and passes). The 43 full layers' densities were 27% off, which misses. On metals the outcome was right for 42 of 43 molecules that react on heating, and 18 of 27 that leave whole, which misses. Another 5 of its slowest cases hadn't ended. No rate was checked for a precursor of Mo, Ru or Hf, on a native oxide, or for any precursor on a layer.", "The layer is one packing in a small periodic cell, on an ideal slab, and a missing molecule repeats in every cell. A real layer has a range of gaps, and boundaries and dirt, and can spread aside to make room. A co-reactant can also change it, as by hydrolysing a silane's remaining ligands. So these numbers don't say whether a real film grows. No barrier in a layer has been checked against a measurement.", "Forty cases on layers were searched again, from another seed and with twice the effort. In r²SCAN+rVV10, 76 bound states moved by 0.06 eV on average (5% of the binding), and three were lower by 0.2 to 0.9 eV. 126 reactions' tops moved by 0.15 eV (13% of their mean distance from the gas's level): 12 were lower by 0.2 to 1.3 eV, and 14 higher by 0.2 to 1.0. So the fastest rate at 250 °C moved over a hundredfold on 17 of 75 faces. Both searches share their potentials and their rules for sites, and can miss the same path.", "Outside the rates, energies are electronic ones, extrapolated to no smearing, with no zero-point, thermal or entropy terms and no spin–orbit coupling. They hold for this slab and coverage, and the slab's size wasn't varied for this case.", "These are calculated steps on ideal slabs, and no forecast of whether or where a film grows, even where the methods agree. A rule that we built on such steps called 22 of 50 published cases of selective deposition rightly (44%), where always saying “no selectivity” gets 25."], "doubts": ["Some of these results are doubtful; see the notes after them."], "on_the_full_layer": {"the_layer_alone": {"room_above_the_roomiest_site_Å": 3.8, "moments_muB": {"cell": -0.43}, "work_function_eV": 3.41, "cell's_moment_by_method_muB": {"r²SCAN+rVV10": 0.4, "rev-vdW-DF2": 0.0, "optB88-vdW": 0.0}, "dipole_e_Å": 0.75}, "binding": {"doubts": ["Some of these results are doubtful; see the notes after them."], "value": {"quantity": "adsorption energy of the whole precursor, which is negative where it binds", "eV": {"r²SCAN+rVV10": -0.83, "optB88-vdW": -0.98, "rev-vdW-DF2": -0.68, "r²SCAN+rVV10 on a finer k-mesh": -0.83}, "agreement": "The slab's 3 methods with dispersion agree on the sign, and span 0.30 eV, or 36% of r²SCAN+rVV10's value."}, "held_by": "no bond or hydrogen bond, going by distances", "shortest_distances_Å": {"its H to an inhibitor's H": 2.23}, "height_of_its_Ru_above_the_undisturbed_layer's_highest_heavy_atom_Å": 0.4, "bader_charge_of_the_bound_molecule_e": -0.03, "notes": ["In optB88-vdW the atoms' moments differ much from r²SCAN+rVV10's in the bound precursor and the layer alone.", "In rev-vdW-DF2 the atoms' moments differ much from r²SCAN+rVV10's in the bound precursor and the layer alone."], "notes_on_the_results": {"doubts": ["The program warned of the electronic state or energy of the bound precursor (unconfirmed state)."]}}, "reactions": [{"sort": "scission of its Ru–CO bond", "equation": "Ru(tmm)(CO)₃ → Ru(tmm)(CO)₂* + CO*"}, {"sort": "scission of one of its C–H bonds", "equation": "Ru(tmm)(CO)₃ → C₇H₅O₃Ru* + H*, by C–H scission, where the product has changes beyond this equation (1 CO parted from the Ru)"}, {"sort": "an attack at a lone pair of the inhibitor's N", "equation": "[C₅H₁₄NSi]* + Ru(tmm)(CO)₃ → [C₅H₁₄NSi]Ru(tmm)(CO)₂* + CO", "outcome": "DFT converged a saddle. On the way in between the inhibitors, the potential found no hump that lay above both its own top of the reaction and a level 1.1 eV under the gas.", "doubts": ["Some of these results are doubtful; see the notes after them."], "values": [{"quantity": "energy of the saddle, from the layer and the gas apart", "eV": {"r²SCAN+rVV10": 1.41, "optB88-vdW": 1.18, "rev-vdW-DF2": 1.47, "r²SCAN+rVV10 on a finer k-mesh": 1.41}, "agreement": "The slab's 3 methods with dispersion agree on the sign, and span 0.29 eV, or 21% of r²SCAN+rVV10's value."}, {"quantity": "barrier, from the bound precursor to the saddle", "eV": {"r²SCAN+rVV10": 2.23, "optB88-vdW": 2.16, "rev-vdW-DF2": 2.15, "r²SCAN+rVV10 on a finer k-mesh": 2.23}, "agreement": "The slab's 3 methods with dispersion span 0.08 eV, or 4% of r²SCAN+rVV10's value."}, {"quantity": "reaction energy with all the products on the surface, from the layer and the gas apart", "eV": {"r²SCAN+rVV10": -1.43, "optB88-vdW": -1.33, "rev-vdW-DF2": -1.19, "r²SCAN+rVV10 on a finer k-mesh": -1.44}, "agreement": "The slab's 3 methods with dispersion agree on the sign, and span 0.24 eV, or 17% of r²SCAN+rVV10's value."}, {"quantity": "reaction energy with its last product in the gas, from the layer and the gas apart", "eV": {"r²SCAN+rVV10": 0.81, "optB88-vdW": 0.72, "rev-vdW-DF2": 0.92, "r²SCAN+rVV10 on a finer k-mesh": 0.81}, "agreement": "The slab's 3 methods with dispersion agree on the sign, and span 0.20 eV, or 25% of r²SCAN+rVV10's value."}], "notes": ["In optB88-vdW the atoms' moments differ much from r²SCAN+rVV10's in the reaction's top, the products on the surface, the surface without what leaves and the layer alone.", "In rev-vdW-DF2 the atoms' moments differ much from r²SCAN+rVV10's in the reaction's top, the products on the surface, the surface without what leaves and the layer alone."], "states": [{"state": "the reaction's top", "energy_eV": 1.41, "lengths_Å": {"Ru107–N99": 2.95, "Ru107–C118": 2.67}, "height_of_its_Ru_above_the_undisturbed_layer's_highest_heavy_atom_Å": 1.5, "bonded_neighbours_Å": {"N99": "C100 1.46, C98 1.47, Si86 1.79", "Ru107": "C120 1.88, C122 1.88, C109 2.08, C111 2.14, C108 2.26, C110 2.31", "C118": "O119 1.14"}, "bader_charges_e": {"N99": -1.43, "Ru107": 0.87, "C118": 1.11}, "moments_muB": {"cell": -0.31, "N99": 0.0, "Ru107": 0.0, "C118": 0.0}, "work_function_eV": 3.57, "dipole_e_Å": 0.67}, {"state": "the products on the surface", "energy_eV": -1.43, "lengths_Å": {"Ru107–N99": 2.31, "Ru107–C118": 7.59}, "height_of_its_Ru_above_the_undisturbed_layer's_highest_heavy_atom_Å": 1.1, "bonded_neighbours_Å": {"N99": "C100 1.48, C98 1.48, Si86 1.83, Ru107 2.31", "Ru107": "C122 1.86, C120 1.88, C109 2.07, C111 2.18, C110 2.26, C108 2.26, N99 2.31", "C118": "O119 1.20, Ru53 2.03, Ru59 2.10, Ru61 2.33"}, "bader_charges_e": {"N99": -1.39, "Ru107": 0.9, "C118": 0.62}, "moments_muB": {"cell": -0.25, "N99": 0.0, "Ru107": 0.0, "C118": 0.0}, "work_function_eV": 4.28, "dipole_e_Å": 0.31}, {"state": "the surface without what leaves", "energy_eV": 0.81, "lengths_Å": {"Ru107–N99": 2.3}, "height_of_its_Ru_above_the_undisturbed_layer's_highest_heavy_atom_Å": 1.1, "bonded_neighbours_Å": {"N99": "C100 1.47, C98 1.48, Si86 1.84, Ru107 2.30", "Ru107": "C122 1.86, C120 1.88, C109 2.07, C111 2.18, C110 2.26, C108 2.26, N99 2.30"}, "bader_charges_e": {"N99": -1.38, "Ru107": 0.9}, "moments_muB": {"cell": -0.32, "N99": 0.0, "Ru107": 0.0}, "work_function_eV": 4.08, "dipole_e_Å": 0.41}], "notes_on_the_results": {"doubts": ["Its saddle wasn't followed down to the reactants and the products."]}}, {"sort": "the precursor's entry between the inhibitors, where it reacted as DFT relaxed it", "equation": "Ru(tmm)(CO)₃ → its products* (Ru–C parted), between the inhibitors"}], "rates": {"celsius": [150, 250, 350], "gas_pressure_Pa": 10, "log10_collisions_with_a_site_per_second": [4.2, 4.2, 4.1], "the_whole_molecule": {"vibrations": "estimated", "entropy_of_adsorption_J_per_mol_K_at_250_C_and_1_bar": -184, "desorption": {"log10_prefactor_per_second_at_250_C": 17.6, "arrhenius_activation_energy_eV_at_250_C": {"r²SCAN+rVV10": 0.71, "rev-vdW-DF2": 0.56, "optB88-vdW": 0.87}, "log10_rate_constant_per_second": {"r²SCAN+rVV10": [9.0, 10.7, 11.8], "rev-vdW-DF2": [10.8, 12.1, 13.0], "optB88-vdW": [7.2, 9.2, 10.5], "spread": [3.6, 2.9, 2.5]}}, "log10_share_of_sites_taken_if_it_did_not_react": {"r²SCAN+rVV10": [-4.8, -6.5, -7.6], "rev-vdW-DF2": [-6.6, -8.0, -8.9], "optB88-vdW": [-3.0, -5.0, -6.4], "spread": [3.6, 3.0, 2.5]}}, "reactions": [{"equation": "Ru(tmm)(CO)₃ → Ru(tmm)(CO)₂* + CO*"}, {"equation": "Ru(tmm)(CO)₃ → C₇H₅O₃Ru* + H*, by C–H scission, where the product has changes beyond this equation (1 CO parted from the Ru)"}, {"equation": "[C₅H₁₄NSi]* + Ru(tmm)(CO)₃ → [C₅H₁₄NSi]Ru(tmm)(CO)₂* + CO, where the inhibitor's group is in square brackets", "vibrations": "estimated", "over_its_transition_state_from_the_bound_molecule": {"log10_prefactor_per_second_at_250_C": 12.9, "log10_rate_constant_per_second": {"r²SCAN+rVV10": [-12.5, -7.6, -4.3], "rev-vdW-DF2": [-11.5, -6.9, -3.7], "optB88-vdW": [-11.6, -6.9, -3.8], "spread": [1.0, 0.7, 0.6]}}, "log10_rate_per_site_per_second_if_it_were_the_only_reaction": {"r²SCAN+rVV10": [-17.3, -14.2, -12.0], "rev-vdW-DF2": [-18.1, -14.8, -12.5], "optB88-vdW": [-14.6, -12.0, -10.2], "spread": [3.5, 2.8, 2.3]}}, {"equation": "Ru(tmm)(CO)₃ → its products* (Ru–C parted), between the inhibitors"}]}}, "on_the_layer_with_one_molecule_missing": {"the_layer_alone": {"room_above_the_roomiest_site_Å": 4.1, "moments_muB": {"cell": -0.07}, "work_function_eV": 3.72, "cell's_moment_by_method_muB": {"r²SCAN+rVV10": 0.1, "rev-vdW-DF2": 0.0, "optB88-vdW": 0.0}, "dipole_e_Å": 0.59}, "binding": {"value": {"quantity": "adsorption energy of the whole precursor, which is negative where it binds", "eV": {"r²SCAN+rVV10": -0.97, "optB88-vdW": -0.99, "rev-vdW-DF2": -0.77, "r²SCAN+rVV10 on a finer k-mesh": -0.97}, "agreement": "The slab's 3 methods with dispersion agree on the sign, and span 0.22 eV, or 23% of r²SCAN+rVV10's value."}, "held_by": "no bond or hydrogen bond, going by distances", "shortest_distances_Å": {"its H to the face's Ru": 2.49}, "height_of_its_Ru_above_the_undisturbed_layer's_highest_heavy_atom_Å": -0.2, "bader_charge_of_the_bound_molecule_e": -0.08, "notes": ["In optB88-vdW the atoms' moments differ much from r²SCAN+rVV10's in the bound precursor and the layer alone.", "In rev-vdW-DF2 the atoms' moments differ much from r²SCAN+rVV10's in the bound precursor and the layer alone."]}, "reactions": [{"sort": "scission of its Ru–CO bond", "equation": "Ru(tmm)(CO)₃ → Ru(tmm)(CO)₂* + CO*"}, {"sort": "the reaction of a pose as DFT relaxed it", "equation": "Ru(tmm)(CO)₃ → its products* (Ru–C parted)", "outcome": "A pose that the learned potential had reached from the gas, with springs keeping the precursor whole, reacted as DFT relaxed it. No barrier before that pose was searched for.", "doubts": ["Some of these results are doubtful; see the notes after them."], "values": [{"quantity": "reaction energy with all the products on the surface, from the layer and the gas apart", "eV": {"r²SCAN+rVV10": -4.26, "optB88-vdW": -3.38, "rev-vdW-DF2": -3.7, "r²SCAN+rVV10 on a finer k-mesh": -4.3}, "agreement": "The slab's 3 methods with dispersion agree on the sign, and span 0.88 eV, or 21% of r²SCAN+rVV10's value."}], "notes": ["In optB88-vdW the atoms' moments differ much from r²SCAN+rVV10's in the products on the surface and the layer alone.", "In rev-vdW-DF2 the atoms' moments differ much from r²SCAN+rVV10's in the products on the surface and the layer alone.", "r²SCAN+rVV10 on a finer k-mesh's values are less sure, since the program warned of the products on the surface (unconfirmed state)."], "states": [{"state": "the products on the surface", "energy_eV": -4.26, "height_of_its_Ru_above_the_undisturbed_layer's_highest_heavy_atom_Å": -3.1, "bonded_neighbours_Å": {"Ru86": "C97 1.98, C99 2.00, C88 2.10, C89 2.25, C87 2.26, C90 2.28, Ru61 2.67, Ru60 2.73, Ru55 2.74, Ru53 2.76"}, "bader_charges_e": {"Ru86": 0.61}, "moments_muB": {"cell": -0.75, "Ru86": -0.01}, "work_function_eV": 3.88, "dipole_e_Å": 0.51}], "notes_on_the_results": {"doubts": ["The search moved inhibitors by up to 1.6 Å across the face, and the energies include that. No barrier to those moves was calculated, so the layer may block more than this shows."]}}], "not_searched": ["No further reaction was searched, since in the learned potential the precursor reacts freely with the face itself."], "rates": {"celsius": [150, 250, 350], "gas_pressure_Pa": 10, "log10_collisions_with_a_site_per_second": [4.2, 4.2, 4.1], "the_whole_molecule": {"vibrations": "estimated", "entropy_of_adsorption_J_per_mol_K_at_250_C_and_1_bar": -184, "desorption": {"log10_prefactor_per_second_at_250_C": 17.6, "arrhenius_activation_energy_eV_at_250_C": {"r²SCAN+rVV10": 0.86, "rev-vdW-DF2": 0.65, "optB88-vdW": 0.88}, "log10_rate_constant_per_second": {"r²SCAN+rVV10": [7.3, 9.3, 10.6], "rev-vdW-DF2": [9.8, 11.3, 12.3], "optB88-vdW": [7.1, 9.1, 10.4], "spread": [2.7, 2.2, 1.9]}}, "log10_share_of_sites_taken_if_it_did_not_react": {"r²SCAN+rVV10": [-3.1, -5.1, -6.5], "rev-vdW-DF2": [-5.5, -7.1, -8.1], "optB88-vdW": [-2.8, -4.9, -6.3], "spread": [2.7, 2.2, 1.8]}}, "reactions": [{"equation": "Ru(tmm)(CO)₃ → Ru(tmm)(CO)₂* + CO*"}, {"equation": "Ru(tmm)(CO)₃ → its products* (Ru–C parted)", "note": "No barrier was found on the path to its product, so its rate is an upper limit.", "vibrations": "estimated", "log10_chance_that_a_colliding_molecule_reacts_before_it_leaves": {"r²SCAN+rVV10": [0.0, 0.0, 0.0], "rev-vdW-DF2": [0.0, 0.0, 0.0], "optB88-vdW": [0.0, 0.0, 0.0], "spread": [0.0, 0.0, 0.0]}, "log10_rate_per_site_per_second_if_it_were_the_only_reaction": {"r²SCAN+rVV10": [4.2, 4.2, 4.1], "rev-vdW-DF2": [4.2, 4.2, 4.1], "optB88-vdW": [4.2, 4.2, 4.1], "spread": [0.0, 0.0, 0.0]}}]}}, "notes_on_the_results": {"doubts": ["In r²SCAN+rVV10 this slab is slightly lower with weak magnetic moments, which are probably an artefact of the functional."]}, "run_times": ["annealing of the layer with the learned potential PET-MAD and D3(BJ), 2 runs (85 to 106 atoms): 248 to 406 s each on 16 vCPUs (AMD EPYC).", "search for the precursor's poses on the layer with the learned potential PET-MAD and D3(BJ), 2 runs (102 to 123 atoms): 550 to 881 s each on 16 vCPUs (AMD EPYC).", "search for the precursor's reaction in the layer with the learned potential PET-MAD and D3(BJ), 4 runs (102 to 123 atoms): 1,341 to 2,905 s each on 16 vCPUs (AMD EPYC, Intel Xeon).", "r²SCAN+rVV10 relaxation of a molecule in the DFT code, with the learned potential PET-MAD choosing the steps, 2 runs (2 to 17 atoms): 14 to 42 s each on 8 vCPUs (AMD EPYC).", "r²SCAN+rVV10 single point of a molecule in the DFT code, with a search for lower electronic states, 4 runs (2 to 17 atoms): 16 to 130 s each on 8 vCPUs (AMD EPYC, Intel Xeon).", "r²SCAN+rVV10 relaxation, with the learned potential PET-MAD choosing the steps, 18 runs (85 to 123 atoms): 554 to 3,109 s each on 32 vCPUs (AMD EPYC, Intel Xeon).", "anneals by molecular dynamics, and relaxations with a learned potential, and not DFT, 6 runs (102 to 123 atoms): 51 to 168 s each on one shared H100.", "r²SCAN+rVV10 single point, with a search for lower electronic states, 20 runs (85 to 123 atoms): 366 to 6,215 s each on 32 vCPUs (AMD EPYC, Intel Xeon).", "r²SCAN+rVV10 held relaxation, with the learned potential PET-MAD choosing the steps, 2 runs (123 atoms): 753 to 1,767 s each on 32 vCPUs (AMD EPYC).", "r²SCAN+rVV10 search for a saddle in the DFT code, with the learned potential PET-MAD choosing the steps, 6 runs (102 to 123 atoms): 1,151 to 7,085 s each on 32 vCPUs (AMD EPYC, Intel Xeon).", "rev-vdW-DF2 single point, with a search for lower electronic states, 17 runs (85 to 123 atoms): 170 to 945 s each on 32 vCPUs (AMD EPYC, Intel Xeon).", "optB88-vdW single point, with a search for lower electronic states, 17 runs (85 to 123 atoms): 182 to 750 s each on 32 vCPUs (AMD EPYC, Intel Xeon).", "r²SCAN+rVV10 single point, with a search for lower electronic states, 14 runs (85 to 123 atoms): 832 to 12,488 s each on 60 vCPUs (AMD EPYC, Intel Xeon).", "rev-vdW-DF2 single point of a molecule in the DFT code, with a search for lower electronic states, 2 runs (2 to 17 atoms): 12 to 36 s each on 8 vCPUs (AMD EPYC).", "optB88-vdW single point of a molecule in the DFT code, with a search for lower electronic states, 2 runs (2 to 17 atoms): 10 to 38 s each on 8 vCPUs (AMD EPYC).", "a run of the DFT code that needed more memory, 3 runs (123 atoms): 2,633 to 5,372 s each on 60 vCPUs (AMD EPYC, Intel Xeon)."]}